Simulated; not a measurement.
{"formula": "Y2NiFeO6", "space_group": "P2_1/c", "property": "relaxed structure and formation energy", "method": {"name": "r²SCAN+U (U = 2.4 eV on Ni and 2.5 eV on Fe)", "program": "dft", "known_error": "On oxides and halides with a U in our tests, it missed measured formation enthalpies by 0.03 eV per atom and volumes by 1% on average. Its competing phases and elements may have used any of our builds. Put on one zero, their energies agreed within 0.13 meV per atom in nine of ten, but about one magnetic run in fifty ended in another state."}, "notes": ["A learned potential took the relaxation's first steps, and DFT finished it. No distortion of lower symmetry was looked for, except any that an order of spins or orbitals brings, so the crystal may be unstable against one.", "The hull is built from a list of measured and predicted phases of these elements, in the same method. Most of those were relaxed by a learned potential and then loosely by DFT, which in a few left the potential's cell as it was.", "The energies of the metals with a U, and of O₂, F₂ and Cl₂, each have a shift that is fitted to measured formation enthalpies.", "The states at the Fermi level are averaged over about 0.1 eV.", "A label such as O1 counts that element's sites, in the structure's order.", "The formation energy is relative to hcp Y (ferromagnetic in r²SCAN, unlike the real metal; the moments lower that metal by about 40 meV per Y atom), Ni's fitted energy, Fe's fitted energy and O₂'s fitted energy.", "Our list of phases has no other structure of this formula, so none was compared.", "r²SCAN+U can choose the wrong magnetic order, or give one to a crystal that really has none."], "caution": "Some of these results are doubtful; see the notes after them.", "structure": {"cell": {"a": 5.231, "b": 5.605, "c": 9.116, "beta": 124.65}, "sites": [["Y", "4e", 0.23, 0.075, 0.7498], ["Ni", "2a", 0, 0, 0], ["Fe", "2d", 0.5, 0, 0.5], ["O", "4e", 0.1447, 0.1886, 0.4472], ["O", "4e", 0.2534, 0.6961, 0.4447], ["O", "4e", 0.3589, 0.0338, 0.252]], "relaxed_in": "r²SCAN+U (U = 2.4 eV on Ni and 2.5 eV on Fe)", "before_relaxation": {"source": "a calculated one from the Alexandria database", "space_group": "P2_1/c", "cell": {"a": 5.265, "b": 5.63, "c": 9.155, "beta": 124.93}, "sites": [["Y", "4e", 0.2273, 0.0737, 0.7491], ["Ni", "2a", 0, 0, 0], ["Fe", "2d", 0.5, 0, 0.5], ["O", "4e", 0.1478, 0.1896, 0.4489], ["O", "4e", 0.2579, 0.7039, 0.4439], ["O", "4e", 0.3652, 0.0341, 0.2588]]}}, "values": {"formation_energy_eV_per_atom": -2.678, "energy_above_hull_meV_per_atom": 12, "band_gap_eV": 0.0, "states_at_fermi_level_per_eV_per_atom": 0.12, "unenhanced_sommerfeld_coefficient_mJ_per_K2_per_mol_of_atoms": 0.29, "density_g_per_cm3": 5.87, "volume_Å3_per_atom": 10.99, "magnetic_order": "ferromagnetic", "kind_of_order_is_decided_in_this_method": true, "net_moment_μB_per_formula_unit": 6.0, "dimensions_of_bonding": 3, "is_polar": false, "nearest_neighbours_Å": {"Fe–O": 1.95, "Ni–O": 1.98, "Y–O": 2.24}, "neighbours": {"Y": "8 O at 2.24 to 2.64 Å [1 more O at 3.13 Å]", "Ni": "6 O (2 at 1.98, 2 at 2.00 and 2 at 2.07 Å) [NiO₆ octahedron]", "Fe": "6 O (4 at 1.95 and 2 at 2.02 Å) [FeO₆ octahedron]", "O1": "1 Fe at 1.95 Å, 1 Ni at 2.07 Å and 3 Y (1 at 2.29, 1 at 2.47 and 1 at 2.61 Å)", "O2": "1 Ni at 2.00 Å, 1 Fe at 2.02 Å (Ni–O–Fe 145°) and 3 Y (1 at 2.29, 1 at 2.47 and 1 at 2.64 Å)", "O3": "1 Fe at 1.95 Å, 1 Ni at 1.98 Å (Fe–O–Ni 145°) and 2 Y at 2.24 and 2.29 Å"}, "shortest_distances_of_other_pairs_Å": {"Y–Ni": 3.03, "Y–Fe": 3.03, "Y–Y": 3.7, "Ni–Fe": 3.75}, "lowest_mixture_of_other_formulas": [{"formula": "YFeO3", "space_group": "Pnma", "share_of_atoms": 0.5, "formation_energy_eV_per_atom": -2.871, "structure_is_from": "the Materials Project"}, {"formula": "YNiO3", "space_group": "Pnma", "share_of_atoms": 0.5, "formation_energy_eV_per_atom": -2.508, "structure_is_from": "the Materials Project"}], "energy_above_that_mixture_meV_per_atom": 12}, "notes_on_the_results": {"notes": ["Through its 8 O, Y shares faces with 1 Ni and 1 Fe, edges with 4 Y, 2 Ni and 2 Fe, and corners with 6 Y, 1 Ni and 1 Fe. Through its 6 O, Ni shares faces with 2 Y, edges with 4 Y, and corners with 2 Y and 6 Fe. Through its 6 O, Fe shares faces with 2 Y, edges with 4 Y, and corners with 2 Y and 6 Ni.", "The relaxed crystal is itself among the listed phases, one built by analogy with a form of La₂NiFeO₆.", "Occupations of the d shells' natural orbitals, out of 1 for each spin, with U = 2.5 eV on Fe and 2.4 eV on Ni: Ni, majority 1.00 × 2, 0.99, 0.95, 0.90 and minority 0.99 × 3, 0.21, 0.17; Fe, majority 1.00 × 3, 0.96, 0.91 and minority 0.30, 0.28, 0.13, 0.12, 0.10.", "The electrons with a U may settle in several states, and this is the lowest that a search found in this cell.", "Its electrons could fill whole bands, but these overlap the next by at least 0.98 eV.", "The crystal comes out as a metal with its U, which suits insulators: a U favours moments, and an order of charges or orbitals that would open a gap can be missed."]}, "run_times": {"relaxation_and_ground_state": ["The learned potential PET-OMat, first guess at the structure, which DFT may not use (20 atoms): 8 s on 4 vCPUs (AMD EPYC).", "r²SCAN+U single point, 6 runs (20 atoms): from 12 s (24 k-points, spin-polarised, light settings) to 34 s (48 k-points, spin-polarised) on 4 vCPUs (AMD EPYC), summing to 2.1 min.", "r²SCAN+U single point, 30 runs (spin-polarised): from 10 s (20 atoms, 90 k-points, light settings) to 5.9 min (80 atoms, 128 k-points) on 16 vCPUs, summing to 27 min.", "r²SCAN+U search for the lowest filling of the orbitals, 3 runs (20 atoms, 12 k-points, spin-polarised, light settings): 15 to 46 s each on 4 vCPUs (AMD EPYC), summing to 1.7 min.", "r²SCAN+U search for the lowest filling of the orbitals (40 atoms, 8 k-points, spin-polarised, light settings): 2.3 min on 16 vCPUs (AMD EPYC).", "r²SCAN+U relaxation, 10 runs (spin-polarised): from 44 s (20 atoms, 200 k-points, 5 steps) to 12 min (80 atoms, 128 k-points, 8 steps) on 16 vCPUs, summing to 34 min.", "r²SCAN+U single point with band energies, 2 runs (20 atoms, 512 k-points, spin-polarised): 49 s (bands at 85 k-points) and 74 s (bands at 311 k-points) on 16 vCPUs (AMD EPYC).", "Together these used 18 vCPU-hours."]}}